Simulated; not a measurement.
{"formula": "LaGaSe2", "space_group": "Pm", "property": "band gap", "method": {"name": "HSE06, without phonons or spin–orbit coupling, but for the values that name the coupling", "program": "dft", "known_error": "In our tests on 27 semiconductors to which it gave under 1 eV, HSE06 missed the measured gap by 0.2 eV on average."}, "notes": ["HSE06's band edges were sought on its k-mesh, at points where the ground state's bands lie at or near their edges, and where its own levels pointed to a narrower gap. So a place that symmetry doesn't fix is usually taken from those bands, and is only rough.", "Coordinates of k are in the reciprocal axes of the conventional cell."], "values": {"band_gap_eV": 0.95, "gap_type": "indirect", "valence_top_at": "zone-boundary point k = (0, 0.5, 0.5)", "conduction_bottom_at": "near k = (0.01, 0, 0.35)", "least_direct_gap_eV": 1.72, "least_direct_gap_at": "zone-boundary point k = (0.5, 0, −0.5)", "band_gap_with_spin_orbit_eV": 0.94}, "structure": {"cell": {"a": 4.212, "b": 4.24, "c": 5.866, "beta": 110.11}, "sites": [["La", "1a", 0, 0, 0], ["Ga", "1b", 0.3267, 0.5, 0.4151], ["Se", "1a", 0.7149, 0, 0.4231], ["Se", "1b", 0.4369, 0.5, 0.8574]], "relaxed_in": "r²SCAN+rVV10", "starting_structure": "a calculated one from the Alexandria database"}, "ground_state": {"method": "r²SCAN+rVV10", "program": "dft", "energy_above_hull_meV_per_atom": 28, "band_gap_eV": 0.75, "magnetic_order": "none"}, "notes_on_the_results": {"notes": ["The gap with spin–orbit coupling is HSE06's, less the 0.01 eV that the coupling takes from the gap in r²SCAN on this structure."]}, "run_times": {"this_property": ["HSE06 single point with band energies (4 atoms, 160 k-points, bands at 7 k-points): 18 s on 16 vCPUs (AMD EPYC).", "r²SCAN single point, 2 runs (4 atoms): 6 s (96 k-points) and 13 s (400 k-points) on 4 vCPUs (AMD EPYC).", "r²SCAN single point with band energies, 3 runs (4 atoms, 216 k-points): from 11 s (bands at 10 k-points) to 24 s (bands at 358 k-points) on 4 vCPUs (AMD EPYC), summing to 47 s.", "r²SCAN+SOC single point with band energies (4 atoms, 160 k-points, with a search for the band edges over many further k-points): 18 s on 16 vCPUs (AMD EPYC).", "Together these used 14 vCPU-minutes.", "Of these, the runs added for a study of the band edges with spin–orbit coupling (methods run: r²SCAN, r²SCAN+SOC) used 9.2 vCPU-minutes.", "A calculation may also rest on runs that weren't added for it."]}}